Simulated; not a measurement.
{"step": "Co(acac)2* → Co(acac)* + acac*", "covered_by": "Cl*, 10 in the cell, or 6.4 a nm²", "abbreviations": {"acac": "acetylacetonate, C5H7O2"}, "face": "CoSi(100)", "about": "Part of a network of reactions for the thermal atomic layer deposition of CoSi on itself. The slab was cut from the crystal at rev-vdW-DF2's lattice (a = 4.419 Å), and is 7.5 Å thick, with its lowest 50% of atoms held and Co and Si outermost. In rev-vdW-DF2 it had the lowest surface energy, by only 1 to 3%, of 29 endings of 6 low-index faces that aren't polar, each in its smallest cell, at chemical potentials midway between those of the film's equilibria with its two neighbouring solids. In rev-vdW-DF2's tests of this slab with Cl, CO and an adatom, a finer k-mesh than the energies' moved an energy of adsorption by up to 0.008 eV (0.5%), a wider cell (where the site was the same) by 0.005 eV (0.3%), and more held layers by 0.01 eV (0.7%), where the percentages are of those energies' mean size. The clean slab has no moment in rev-vdW-DF2, but r²SCAN+rVV10 has a magnetic state that is 20 meV an atom lower, which isn't used.", "method": "Plane-wave PAW DFT in our DFT code. rev-vdW-DF2 made the structures and vibrations, from starts that learned potentials proposed, and r²SCAN+rVV10, optB88-vdW and RPBE are single points on those structures. optB88-vdW is close kin to rev-vdW-DF2, so their agreement shows little. RPBE has no dispersion, so it binds large fragments too weakly, to the slab and to each other. A star marks what is adsorbed. Energies are electronic, with no zero-point energy unless they say so. PET-MAD ran with D3 dispersion. The slab is Co64Si64, with its lowest 64 atoms held, in a cell of 1.56 nm² by 27.5 Å, with a dipole correction. Its k-mesh is 2×2 shifted for structures and 2×2 shifted for energies, which are extrapolated from a Gaussian smearing of 0.2 eV. Each energy had a search for lower electronic states. rev-vdW-DF2's also tested for a magnet, and the other methods have spin only where it found one. In a bond or a structure the slab's atoms are marked (s) and the layer's (l), and z is from the slab's highest atom under the layer alone. Atoms count as bonded within 1.22 times the sum of their covalent radii plus 0.1 Å, and hollows of different stacking aren't told apart. Wavenumbers are with the slab held still, so by the reduced mass the stretch of a bond to one of its atoms is too low, by up to about half where that atom is much the lighter. The layer is held still too, so the stretch of a heavy atom's bond to one of its light atoms can be several times too low. The layer's copies are spectators, and whatever the equation names is added to them. Every structure has that same count, which stay whole on the slab but are arranged anew, and its energy is taken against the layer alone, as its own search arranged it, which needn't be the lowest way. What is added can squeeze the spectators into the rest of a small cell, which can cost more than on a wide face at this coverage. Only a metal atom that is added, bare or in a complex, may bond to spectators, and not if one of its ligands is their like. Any other bond to one counts as another species, and so as another step. Whether such a layer would form, or last at a process's temperature, isn't tested here. Each reactant and product is at its lowest found, in a cell of its own with the whole layer. But Co(acac)2* was sought by landing the free molecule, so a lower form may lie behind a barrier. A path may pass through such a form, and the values still count from the given one.", "the_layer_alone_in_rev-vdW-DF2": {"copies_by_their_bonds": {"Cl to 1 Co and 1 Si": 6, "Cl to 1 Co": 2, "Cl to 1 Si": 2}}, "search": "The learned potential PET-MAD began 64 scans, tried tops in 160 further arrangements of the spectators, and refined the lowest. DFT tried 4 of its lowest paths, and a lower one may exist. Moves between sites, of the spectators too, are taken to be faster than the step.", "known_errors": ["Against 15 barriers of small molecules on Ru, Rh, Ir and NiAl, derived from measurements (three are those of functionals that match molecular beams, one of them RPBE), the mean absolute error was 0.41 eV (46% of the mean size) in rev-vdW-DF2, 0.50 (55%) in r²SCAN+rVV10, 0.35 (39%) in optB88-vdW and 0.16 (18%) in RPBE. On average rev-vdW-DF2 put the 7 from the gas 0.56 eV (77%) too low, the 5 splittings on the surface 0.29 eV (31%) too low and the 3 recombinations 0.28 eV (22%) too high. In rev-vdW-DF2, 29 differences between them of over 0.2 eV (0.87 on average) were 58% off, and 86% had the right sign. So rev-vdW-DF2 missed our pass mark (0.2 eV and 25%, with differences under 50% off and 85% right in sign). RPBE met it. Trends between faces are barely tested. No measured case had a halogen, a precursor or a large ligand, or was on Mo or a silicide.", "In all 26 whole reactions that were checked against tabulated enthalpies (of metal halides, carbonyls and RuO₄), all four methods put the way from the gaseous precursor to the film too far uphill, by a mean 1.6 to 1.9 eV a molecule (47% to 57% of the mean size). Their spread doesn't show this error, and how it's shared among the steps is unknown.", "That check is of clean faces. Among spectators only two values were checked, water's binding among O on Ru and CO's barrier to burning among O on Rh (with 0.44 of a layer, against the measured 0.5), and the mean absolute error was 0.18 eV (20% of the mean size) in rev-vdW-DF2, 0.33 (37%) in r²SCAN+rVV10, 0.18 (21%) in optB88-vdW and 0.27 (30%) in RPBE. These are too few for a pass.", "A lower arrangement may exist. A fragment that is no step's reactant has seldom had such a start.", "Of 161 random states and tops on covered faces, a search twice as long from another seed found one lower by over 0.1 eV for 29 (18%), by 1.12 eV at most, and only a higher one for 25. It found one for 1 of the 2 that had none.", "In 14 random cases with no spin in the narrower cells, VASP's r²SCAN+rVV10 gave the saddles' heights over their two ends within 0.008 eV of this program's on average (1.0% of their mean size), and 0.04 eV at worst."], "outcome": "The top is a saddle that was converged on DFT's forces, with a negative curvature along its mode. DFT relaxations from its two sides gave the structures before and after it. Those could stop at 0.05 eV/Å, so either may be a shelf and no true minimum.", "top_above_the_reactants_eV": {"covered": {"rev-vdW-DF2": 2.35, "optB88-vdW": 2.51, "RPBE": 3.87}, "clean": {"optB88-vdW": 0.79, "RPBE": 0.57}}, "top_above_the_free_molecule_eV": {"covered": {"rev-vdW-DF2": 1.02, "optB88-vdW": 0.85, "RPBE": 4.01, "range": "3.16 eV, 161% of their mean size (0.17 eV without RPBE)", "signs": "agree"}, "clean": {"rev-vdW-DF2": -2.13, "optB88-vdW": -2.23, "RPBE": 0.34}}, "rates": {"about": "By transition-state theory, at kT/h over the highest in free energy of the top and the two sides, with no tunnelling, diffusion or count of equivalent paths. Where two fragments meet, a constant is per site, and is to be multiplied by both coverages. The adsorbate's atoms vibrate harmonically on a rigid slab, with imaginary modes and those under 50 cm⁻¹ raised to that, which understates the entropy of what is loosely bound. They leave out the layer's own vibrations and the entropy of its arrangements. The products apart have no energy here, so no rise to them is counted.", "°C": [200, 300, 400], "forward": {"rev-vdW-DF2_zero_point_change_to_the_top_eV": -0.07, "rev-vdW-DF2_prefactor_over_the_top_at_300_°C_per_s": "1.7e+12", "log10_rate_constant_per_s": {"rev-vdW-DF2": [-12.0, -7.8, -4.8], "r²SCAN+rVV10": [-14.5, -9.8, -6.5], "optB88-vdW": [-13.7, -9.2, -6.0], "RPBE": [-28.2, -21.1, -16.1], "range": [16.2, 13.3, 11.3], "range_without_RPBE": [2.5, 2.0, 1.7]}}, "from_the_gas": {"about": "Of an ideal gas that is trapped at every collision, and then either leaves or takes this step, on 15 sites a nm². It assumes a free way to where the path begins, which may be a ready hole in the layer, so the real chance may be orders of magnitude lower.", "collisions_per_site_and_s_at_10_Pa": [5000.0, 4600.0, 4200.0], "log10_chance_per_collision_if_the_way_in_is_free": {"rev-vdW-DF2": [-17.3, -15.3, -13.8], "optB88-vdW": [-15.5, -13.8, -12.6], "RPBE": [-49.2, -41.6, -36.2], "range": [33.7, 27.8, 23.6], "range_without_RPBE": [1.8, 1.5, 1.2]}}}, "in_rev-vdW-DF2": {"apart": {"Co(acac)2*": "it lies clear of the slab; Co to a spectator's Cl"}, "along_the_path": {"before": {"eV_against_the_top_on_the_structures_mesh": -1.01, "parting_Co1–O15_Å": 1.87, "bonded": "Co to 1 Co and 1 Si; C to 1 Co (×2); O to 1 Si"}, "top": {"eV_against_the_top_on_the_structures_mesh": 0.0, "parting_Co1–O15_Å": 2.42, "bonded": "Co to 1 Co and 1 Si; C to 1 Co (×2); O to 1 Si"}, "after": {"eV_against_the_top_on_the_structures_mesh": -0.64, "parting_Co1–O15_Å": 3.79, "bonded": "Co to 2 Co and 1 Si; C to 1 Co (×2); O to 1 Si; Co to a spectator's Cl"}}, "at_the_top": {"bonds_to_the_slab_Å": {"Co1–Co(s)": [2.29], "Co1–Si(s)": [2.69], "C6–Co(s)": [2.19], "O7–Si(s)": [1.73], "C8–Co(s)": [2.12]}, "own_bonds_Å": {"C2–C6": 1.5, "C6–O7": 1.37, "C6–C8": 1.43, "C8–C10": 1.49, "C10–C11": 1.51, "C10–O15": 1.24, "C16–C20": 1.5, "Co1–O21": 1.89, "C20–O21": 1.29, "C20–C22": 1.41, "C22–C24": 1.41, "C24–C25": 1.5, "Co1–O29": 1.9, "C24–O29": 1.29}, "bader_charge_e": -0.43, "bader_charges_e": {"Co1": 1.0, "C2": 0.02, "C6": 0.46, "O7": -1.29, "C8": -0.16, "C10": 0.92, "C11": -0.02, "O15": -1.14, "C16": 0.02, "C20": 0.74, "O21": -1.09, "C22": -0.05, "C24": 0.74, "C25": 0.02, "O29": -1.1}, "work_function_eV": {"the_layer_alone": 6.02, "with_it": 4.65}, "moment_of_the_cell_μB": 3.34, "wavenumbers_cm-1": "80i 40 47 56 56 63 97 104 112 119 123 129 147 162 170 174 177 181 227 235 241 266 274 322 338 378 399 442 458 463 537 592 594 615 630 644 669 775 830 858 920 927 930 945 983 991 1001 1006 1007 1012 1014 1130 1164 1184 1251 1260 1329 1345 1345 1347 1362 1365 1408 1411 1414 1415 1418 1426 1431 1435 1498 1508 1595 2920 2922 2943 2949 2984 3005 3008 3011 3044 3051 3052 3054 3062 3110", "to_the_nearest_spectators_Å": ["H3–Cl(l) 2.55", "H14–Cl(l) 2.58", "Co1–Cl(l) 2.73"], "structure_Å": "Co1 0.00 0.00 1.79; C2 -5.35 2.31 2.53; H3 -6.13 1.71 2.04; H4 -5.73 3.31 2.77; H5 -5.09 1.79 3.47; C6 -4.09 2.37 1.72; O7 -3.58 1.14 1.43; C8 -3.18 3.47 1.85; H9 -3.60 4.38 2.28; C10 -1.87 3.08 2.44; C11 -1.43 3.95 3.59; H12 -2.24 4.02 4.33; H13 -0.53 3.55 4.05; H14 -1.25 4.98 3.22; O15 -1.24 2.05 2.15; C16 -1.55 -2.35 4.79; H17 -2.61 -2.06 4.75; H18 -1.46 -3.29 4.22; H19 -1.25 -2.53 5.83; C20 -0.71 -1.30 4.12; O21 -1.14 -0.94 2.96; C22 0.44 -0.79 4.75; H23 0.66 -1.16 5.75; C24 1.33 0.16 4.22; C25 2.50 0.64 5.04; H26 2.41 0.35 6.10; H27 3.42 0.20 4.63; H28 2.59 1.73 4.95; O29 1.24 0.68 3.05; Si(s) 0.14 -1.75 -0.25; Co(s) -0.72 0.38 -0.35; Co(s) -3.84 3.45 -0.17; Si(s) -2.85 1.25 -0.13; Cl(l) -8.26 0.36 1.67; Cl(l) -0.32 6.98 1.88; Cl(l) 1.51 -2.28 1.78"}}, "notes": ["Each method takes the free molecule at its own lowest spin, with 1 unpaired electron in rev-vdW-DF2, but 3 in r²SCAN+rVV10. On the surface they all began from rev-vdW-DF2's spin, so one that favours another may bind it too weakly, by up to several tenths of an eV.", "Co(acac)2* is bound differently on the clean face (Co to 1 Co and 1 Si; O to 1 Co; C to 1 Co), so the two faces' values are of unlike states.", "On the clean face, the reactants are still whole on both sides of the saddle, so it only changes how they're bound.", "In RPBE the reactant lies above the free molecule at this structure, so barriers and rates from that state mean little there."], "doubts": ["Some of these results are doubtful; see the notes after them."], "notes_on_the_results": {"doubts": ["Co(acac)2* has a moment, but r²SCAN+rVV10 would make the whole slab a magnet. So that method ran without spin, and its energy includes rev-vdW-DF2's change with spin, of -0.30 eV.", "The top has a moment, but r²SCAN+rVV10 would make the whole slab a magnet. So that method ran without spin, and its energy includes rev-vdW-DF2's change with spin, of -0.74 eV.", "The clean face's top has a force of 0.52 eV/Å in the run that gave its energy.", "The clean face's top has a moment, but r²SCAN+rVV10 would make the whole slab a magnet. So that method ran without spin, and its energy includes rev-vdW-DF2's change with spin, of -0.28 eV."]}, "run_times": ["a search for a fragment's layers with the learned potential PET-MAD (152 atoms): 6,152 s on 16 vCPUs (AMD EPYC).", "anneals by molecular dynamics, and relaxations with a learned potential, and not DFT (138 atoms): 116 s on one shared H100.", "relaxations with a learned potential, and not DFT (138 atoms): 2 s on one shared H100.", "rev-vdW-DF2 relaxation of a slab in our DFT code, 4 runs (138 atoms): 131 to 196 s each on 16 vCPUs (AMD EPYC).", "rev-vdW-DF2 single point on a slab in our DFT code, with a search for lower electronic states, 5 runs (138 to 167 atoms): 87 to 6,561 s each on 16 vCPUs (AMD EPYC, AMD EPYC 9755, Intel Xeon Platinum 8488C).", "a search for a fragment's poses with the learned potential PET-MAD (157 atoms): 4,146 s on 16 vCPUs (AMD EPYC).", "a search for a step's saddles with the learned potential PET-MAD, 2 runs (157 to 167 atoms): 4,240 to 10,057 s each on 16 vCPUs (AMD EPYC).", "a search for a fragment's poses among spectators with the learned potential PET-MAD (167 atoms): 3,465 s on 16 vCPUs (Intel Xeon).", "rev-vdW-DF2 search for a saddle and its ends in our DFT code, with the learned potential PET-MAD choosing the steps, 2 runs (167 atoms): 4,976 to 42,614 s each on 16 vCPUs (Intel Xeon).", "r²SCAN+rVV10 single point on a slab in our DFT code, with a search for lower electronic states, 2 runs (138 to 167 atoms): 441 to 484 s each on 16 vCPUs (AMD EPYC, Intel Xeon 6975P-C).", "optB88-vdW single point on a slab in our DFT code, with a search for lower electronic states, 2 runs (138 to 167 atoms): 100 to 1,772 s each on 16 vCPUs (AMD EPYC, AMD EPYC 9755).", "RPBE single point on a slab in our DFT code, with a search for lower electronic states, 2 runs (138 to 167 atoms): 64 to 1,177 s each on 16 vCPUs (AMD EPYC, AMD EPYC 9755).", "rev-vdW-DF2 relaxation of a held top in our DFT code, with the learned potential PET-MAD choosing the steps (167 atoms): 3,460 s on 16 vCPUs (Intel Xeon).", "rev-vdW-DF2 force constants of an adsorbate by finite differences in our DFT code, 5 runs (167 atoms): 3,213 to 4,855 s each on 16 vCPUs (AMD EPYC 9755, Intel Xeon 6975P-C)."]}